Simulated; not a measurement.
{"series": "Core levels of the products of the adsorption of MoO2Cl2 on bare silicides and aluminides", "what_changes": "the compound", "about": "These values are gathered from the members' own records, and the series may have further members that aren't given here. A pair of members is compared in the methods that have both. The methods disagree on it if two put it in opposite orders, each by more than any stated margin, and it's otherwise too close to tell if one is within that margin. Signs are counted likewise. A percentage is null where the mean size is within the margin. Agreement between methods doesn't show that they're right.", "quantities": [{"quantity": "Mo 3d5/2 binding energy from the Fermi level, in eV", "methods_and_checks": ["Plane-wave PAW DFT in VASP 6.6.1, as the difference of total energies with and without a core hole, corrected on a surface for the hole's periodic images. Each functional takes the same structure, which r²SCAN+rVV10 in our DFT code relaxed, mostly from a learned potential's proposal. Each element's binding energies are tied to one measured line, so the functionals' agreement on their size shows little, and it's their changes between members that test them. The runs have a frozen core, and on our test molecules r²SCAN's 2p shifts of Al, Si, P and S were on average 6 to 7% larger than all-electron PySCF's, by up to 0.6 eV, and some metals' were off by as large a share or more. A small shift whose initial- and final-state parts nearly cancel can be off by a larger one. A member with unlike atoms of an element gives the sort that its note names. Unless the quantity names an element, that atom can be of another element from one member to the next, as the one that binds comes first. Outside metals each face has its own zero, its vacuum level, so a change of binding energy between faces includes that of their potentials, and spectra wouldn't show it as it stands. Members can differ in their site and coverage, and their own records have the known errors."], "members": [{"member": "bare C54-TiSi₂(001)", "note": "3d5/2 of Mo in ClMoO2, bonded to 2 O and Cl, and to 2 Si and Ti of the surface; its sort is unchecked against measurements", "r²SCAN": 228.61, "RPBE": 228.51, "PBEsol": 228.48}, {"member": "bare RuAl(110)", "note": "3d5/2 of Mo in Cl2MoO2, bonded to 2 O and 2 Cl, and to 2 Ru of the surface; its sort is unchecked against measurements", "r²SCAN": 229.34, "RPBE": 229.21, "PBEsol": 229.19}], "agreement": {"margin": 0.1, "all methods": {"on_each_member's_sign": {"agree": 2, "disagree": 0}, "on_each_pair's_order": {"agree": 1, "disagree": 0}}, "RPBE against r²SCAN": {"on_each_member's_sign": {"agree": 2, "disagree": 0}, "on_each_pair's_order": {"agree": 1, "disagree": 0}, "mean_difference": -0.115, "mean_absolute_difference_as_percent_of_the_mean_size": 0.1, "mean_absolute_difference_in_changes_between_members_as_percent_of_their_mean_size": 4.1}, "PBEsol against r²SCAN": {"on_each_member's_sign": {"agree": 2, "disagree": 0}, "on_each_pair's_order": {"agree": 1, "disagree": 0}, "mean_difference": -0.14, "mean_absolute_difference_as_percent_of_the_mean_size": 0.1, "mean_absolute_difference_in_changes_between_members_as_percent_of_their_mean_size": 2.7}}}, {"quantity": "shift from free MoO2Cl2's Mo bonded to 2 O and 2 Cl, in eV", "methods_and_checks": ["Plane-wave PAW DFT in VASP 6.6.1, as the difference of total energies with and without a core hole, corrected on a surface for the hole's periodic images. Each functional takes the same structure, which r²SCAN+rVV10 in our DFT code relaxed, mostly from a learned potential's proposal. Each element's binding energies are tied to one measured line, so the functionals' agreement on their size shows little, and it's their changes between members that test them. The runs have a frozen core, and on our test molecules r²SCAN's 2p shifts of Al, Si, P and S were on average 6 to 7% larger than all-electron PySCF's, by up to 0.6 eV, and some metals' were off by as large a share or more. A small shift whose initial- and final-state parts nearly cancel can be off by a larger one. A member with unlike atoms of an element gives the sort that its note names. Unless the quantity names an element, that atom can be of another element from one member to the next, as the one that binds comes first. Outside metals each face has its own zero, its vacuum level, so a change of binding energy between faces includes that of their potentials, and spectra wouldn't show it as it stands. Members can differ in their site and coverage, and their own records have the known errors."], "members": [{"member": "bare C54-TiSi₂(001)", "note": "3d5/2 of Mo in ClMoO2, bonded to 2 O and Cl, and to 2 Si and Ti of the surface; counted from free MoO2Cl2's Mo bonded to 2 O and 2 Cl; its sort is unchecked against measurements", "r²SCAN": -7.24, "RPBE": -6.98, "PBEsol": -6.82}, {"member": "bare RuAl(110)", "note": "3d5/2 of Mo in Cl2MoO2, bonded to 2 O and 2 Cl, and to 2 Ru of the surface; counted from free MoO2Cl2's Mo bonded to 2 O and 2 Cl; its sort is unchecked against measurements", "r²SCAN": -5.52, "RPBE": -5.36, "PBEsol": -5.15}], "agreement": {"margin": 0.1, "all methods": {"on_each_member's_sign": {"agree": 2, "disagree": 0}, "on_each_pair's_order": {"agree": 1, "disagree": 0}}, "RPBE against r²SCAN": {"on_each_member's_sign": {"agree": 2, "disagree": 0}, "on_each_pair's_order": {"agree": 1, "disagree": 0}, "mean_difference": 0.21, "mean_absolute_difference_as_percent_of_the_mean_size": 3.3, "mean_absolute_difference_in_changes_between_members_as_percent_of_their_mean_size": 5.8}, "PBEsol against r²SCAN": {"on_each_member's_sign": {"agree": 2, "disagree": 0}, "on_each_pair's_order": {"agree": 1, "disagree": 0}, "mean_difference": 0.395, "mean_absolute_difference_as_percent_of_the_mean_size": 6.2, "mean_absolute_difference_in_changes_between_members_as_percent_of_their_mean_size": 2.9}}}, {"quantity": "Cl 2p3/2 binding energy from the Fermi level, in eV", "methods_and_checks": ["Plane-wave PAW DFT in VASP 6.6.1, as the difference of total energies with and without a core hole, corrected on a surface for the hole's periodic images. Each functional takes the same structure, which r²SCAN+rVV10 in our DFT code relaxed, mostly from a learned potential's proposal. Each element's binding energies are tied to one measured line, so the functionals' agreement on their size shows little, and it's their changes between members that test them. The runs have a frozen core, and on our test molecules r²SCAN's 2p shifts of Al, Si, P and S were on average 6 to 7% larger than all-electron PySCF's, by up to 0.6 eV, and some metals' were off by as large a share or more. A small shift whose initial- and final-state parts nearly cancel can be off by a larger one. A member with unlike atoms of an element gives the sort that its note names. Unless the quantity names an element, that atom can be of another element from one member to the next, as the one that binds comes first. Outside metals each face has its own zero, its vacuum level, so a change of binding energy between faces includes that of their potentials, and spectra wouldn't show it as it stands. Members can differ in their site and coverage, and their own records have the known errors."], "members": [{"member": "bare C54-TiSi₂(001)", "note": "2p3/2 of Cl, bonded to Ti of the surface; its sort is unchecked against measurements", "r²SCAN": 198.08, "RPBE": 198.09, "PBEsol": 198.13}, {"member": "bare RuAl(110)", "note": "2p3/2 of Cl in Cl2MoO2, bonded to Mo, and to Ru of the surface; its sort is unchecked against measurements", "r²SCAN": 198.77, "RPBE": 198.83, "PBEsol": 198.88}], "agreement": {"margin": 0.1, "all methods": {"on_each_member's_sign": {"agree": 2, "disagree": 0}, "on_each_pair's_order": {"agree": 1, "disagree": 0}}, "RPBE against r²SCAN": {"on_each_member's_sign": {"agree": 2, "disagree": 0}, "on_each_pair's_order": {"agree": 1, "disagree": 0}, "mean_difference": 0.035, "mean_absolute_difference_as_percent_of_the_mean_size": 0.0, "mean_absolute_difference_in_changes_between_members_as_percent_of_their_mean_size": 7.2}, "PBEsol against r²SCAN": {"on_each_member's_sign": {"agree": 2, "disagree": 0}, "on_each_pair's_order": {"agree": 1, "disagree": 0}, "mean_difference": 0.08, "mean_absolute_difference_as_percent_of_the_mean_size": 0.0, "mean_absolute_difference_in_changes_between_members_as_percent_of_their_mean_size": 8.7}}}, {"quantity": "shift from free MoO2Cl2's Cl bonded to Mo, in eV", "methods_and_checks": ["Plane-wave PAW DFT in VASP 6.6.1, as the difference of total energies with and without a core hole, corrected on a surface for the hole's periodic images. Each functional takes the same structure, which r²SCAN+rVV10 in our DFT code relaxed, mostly from a learned potential's proposal. Each element's binding energies are tied to one measured line, so the functionals' agreement on their size shows little, and it's their changes between members that test them. The runs have a frozen core, and on our test molecules r²SCAN's 2p shifts of Al, Si, P and S were on average 6 to 7% larger than all-electron PySCF's, by up to 0.6 eV, and some metals' were off by as large a share or more. A small shift whose initial- and final-state parts nearly cancel can be off by a larger one. A member with unlike atoms of an element gives the sort that its note names. Unless the quantity names an element, that atom can be of another element from one member to the next, as the one that binds comes first. Outside metals each face has its own zero, its vacuum level, so a change of binding energy between faces includes that of their potentials, and spectra wouldn't show it as it stands. Members can differ in their site and coverage, and their own records have the known errors."], "members": [{"member": "bare C54-TiSi₂(001)", "note": "2p3/2 of Cl, bonded to Ti of the surface; counted from free MoO2Cl2's Cl bonded to Mo; its sort is unchecked against measurements", "r²SCAN": -4.7, "RPBE": -4.67, "PBEsol": -4.6}, {"member": "bare RuAl(110)", "note": "2p3/2 of Cl in Cl2MoO2, bonded to Mo, and to Ru of the surface; counted from free MoO2Cl2's Cl bonded to Mo; its sort is unchecked against measurements", "r²SCAN": -3.03, "RPBE": -3.01, "PBEsol": -2.89}], "agreement": {"margin": 0.1, "all methods": {"on_each_member's_sign": {"agree": 2, "disagree": 0}, "on_each_pair's_order": {"agree": 1, "disagree": 0}}, "RPBE against r²SCAN": {"on_each_member's_sign": {"agree": 2, "disagree": 0}, "on_each_pair's_order": {"agree": 1, "disagree": 0}, "mean_difference": 0.025, "mean_absolute_difference_as_percent_of_the_mean_size": 0.6, "mean_absolute_difference_in_changes_between_members_as_percent_of_their_mean_size": 0.6}, "PBEsol against r²SCAN": {"on_each_member's_sign": {"agree": 2, "disagree": 0}, "on_each_pair's_order": {"agree": 1, "disagree": 0}, "mean_difference": 0.12, "mean_absolute_difference_as_percent_of_the_mean_size": 3.1, "mean_absolute_difference_in_changes_between_members_as_percent_of_their_mean_size": 2.4}}}, {"quantity": "O 1s binding energy from the Fermi level, in eV", "methods_and_checks": ["Plane-wave PAW DFT in VASP 6.6.1, as the difference of total energies with and without a core hole, corrected on a surface for the hole's periodic images. Each functional takes the same structure, which r²SCAN+rVV10 in our DFT code relaxed, mostly from a learned potential's proposal. Each element's binding energies are tied to one measured line, so the functionals' agreement on their size shows little, and it's their changes between members that test them. The runs have a frozen core, and on our test molecules r²SCAN's 2p shifts of Al, Si, P and S were on average 6 to 7% larger than all-electron PySCF's, by up to 0.6 eV, and some metals' were off by as large a share or more. A small shift whose initial- and final-state parts nearly cancel can be off by a larger one. A member with unlike atoms of an element gives the sort that its note names. Unless the quantity names an element, that atom can be of another element from one member to the next, as the one that binds comes first. Outside metals each face has its own zero, its vacuum level, so a change of binding energy between faces includes that of their potentials, and spectra wouldn't show it as it stands. Members can differ in their site and coverage, and their own records have the known errors."], "members": [{"member": "bare C54-TiSi₂(001)", "note": "1s of O in ClMoO2, bonded to Mo, and to Si and Ti of the surface; its sort is unchecked against measurements", "r²SCAN": 530.52, "RPBE": 530.51, "PBEsol": 530.71}, {"member": "bare RuAl(110)", "note": "1s of O in Cl2MoO2, bonded to Mo, and to Al and 2 Ru of the surface; its sort is unchecked against measurements", "r²SCAN": 530.07, "RPBE": 530.13, "PBEsol": 530.38}], "agreement": {"margin": 0.1, "all methods": {"on_each_member's_sign": {"agree": 2, "disagree": 0}, "on_each_pair's_order": {"agree": 1, "disagree": 0}}, "RPBE against r²SCAN": {"on_each_member's_sign": {"agree": 2, "disagree": 0}, "on_each_pair's_order": {"agree": 1, "disagree": 0}, "mean_difference": 0.025, "mean_absolute_difference_as_percent_of_the_mean_size": 0.0, "mean_absolute_difference_in_changes_between_members_as_percent_of_their_mean_size": 15.6}, "PBEsol against r²SCAN": {"on_each_member's_sign": {"agree": 2, "disagree": 0}, "on_each_pair's_order": {"agree": 1, "disagree": 0}, "mean_difference": 0.25, "mean_absolute_difference_as_percent_of_the_mean_size": 0.0, "mean_absolute_difference_in_changes_between_members_as_percent_of_their_mean_size": 26.7}}}, {"quantity": "shift from free MoO2Cl2's O bonded to Mo, in eV", "methods_and_checks": ["Plane-wave PAW DFT in VASP 6.6.1, as the difference of total energies with and without a core hole, corrected on a surface for the hole's periodic images. Each functional takes the same structure, which r²SCAN+rVV10 in our DFT code relaxed, mostly from a learned potential's proposal. Each element's binding energies are tied to one measured line, so the functionals' agreement on their size shows little, and it's their changes between members that test them. The runs have a frozen core, and on our test molecules r²SCAN's 2p shifts of Al, Si, P and S were on average 6 to 7% larger than all-electron PySCF's, by up to 0.6 eV, and some metals' were off by as large a share or more. A small shift whose initial- and final-state parts nearly cancel can be off by a larger one. A member with unlike atoms of an element gives the sort that its note names. Unless the quantity names an element, that atom can be of another element from one member to the next, as the one that binds comes first. Outside metals each face has its own zero, its vacuum level, so a change of binding energy between faces includes that of their potentials, and spectra wouldn't show it as it stands. Members can differ in their site and coverage, and their own records have the known errors."], "members": [{"member": "bare C54-TiSi₂(001)", "note": "1s of O in ClMoO2, bonded to Mo, and to Si and Ti of the surface; counted from free MoO2Cl2's O bonded to Mo; its sort is unchecked against measurements", "r²SCAN": -4.11, "RPBE": -4.08, "PBEsol": -3.91}, {"member": "bare RuAl(110)", "note": "1s of O in Cl2MoO2, bonded to Mo, and to Al and 2 Ru of the surface; counted from free MoO2Cl2's O bonded to Mo; its sort is unchecked against measurements", "r²SCAN": -3.57, "RPBE": -3.53, "PBEsol": -3.29}], "agreement": {"margin": 0.1, "all methods": {"on_each_member's_sign": {"agree": 2, "disagree": 0}, "on_each_pair's_order": {"agree": 1, "disagree": 0}}, "RPBE against r²SCAN": {"on_each_member's_sign": {"agree": 2, "disagree": 0}, "on_each_pair's_order": {"agree": 1, "disagree": 0}, "mean_difference": 0.035, "mean_absolute_difference_as_percent_of_the_mean_size": 0.9, "mean_absolute_difference_in_changes_between_members_as_percent_of_their_mean_size": 1.9}, "PBEsol against r²SCAN": {"on_each_member's_sign": {"agree": 2, "disagree": 0}, "on_each_pair's_order": {"agree": 1, "disagree": 0}, "mean_difference": 0.24, "mean_absolute_difference_as_percent_of_the_mean_size": 6.2, "mean_absolute_difference_in_changes_between_members_as_percent_of_their_mean_size": 14.8}}}, {"quantity": "shift from the substrate's own line, of a surface atom that the species has changed, in eV", "methods_and_checks": ["Plane-wave PAW DFT in VASP 6.6.1, as the difference of total energies with and without a core hole, corrected on a surface for the hole's periodic images. Each functional takes the same structure, which r²SCAN+rVV10 in our DFT code relaxed, mostly from a learned potential's proposal. Each element's binding energies are tied to one measured line, so the functionals' agreement on their size shows little, and it's their changes between members that test them. The runs have a frozen core, and on our test molecules r²SCAN's 2p shifts of Al, Si, P and S were on average 6 to 7% larger than all-electron PySCF's, by up to 0.6 eV, and some metals' were off by as large a share or more. A small shift whose initial- and final-state parts nearly cancel can be off by a larger one. A member with unlike atoms of an element gives the sort that its note names. Unless the quantity names an element, that atom can be of another element from one member to the next, as the one that binds comes first. Outside metals each face has its own zero, its vacuum level, so a change of binding energy between faces includes that of their potentials, and spectra wouldn't show it as it stands. Members can differ in their site and coverage, and their own records have the known errors."], "members": [{"member": "bare C54-TiSi₂(001)", "note": "2p3/2 of surface Ti bonded to 8 Si, and to O of the species; its sort is unchecked against measurements", "r²SCAN": 0.86, "RPBE": 0.79, "PBEsol": 0.78}, {"member": "bare RuAl(110)", "note": "3d5/2 of surface Ru bonded to 6 Al and 4 Ru, and to O and Mo of the species; its sort is unchecked against measurements", "r²SCAN": 0.86, "RPBE": 0.81, "PBEsol": 0.79}], "agreement": {"margin": 0.1, "all methods": {"on_each_member's_sign": {"agree": 2, "disagree": 0}, "on_each_pair's_order": {"agree": 0, "disagree": 0, "too_close_to_tell": 1}}, "RPBE against r²SCAN": {"on_each_member's_sign": {"agree": 2, "disagree": 0}, "on_each_pair's_order": {"agree": 0, "disagree": 0, "too_close_to_tell": 1}, "mean_difference": -0.06, "mean_absolute_difference_as_percent_of_the_mean_size": 7.0, "mean_absolute_difference_in_changes_between_members_as_percent_of_their_mean_size": null}, "PBEsol against r²SCAN": {"on_each_member's_sign": {"agree": 2, "disagree": 0}, "on_each_pair's_order": {"agree": 0, "disagree": 0, "too_close_to_tell": 1}, "mean_difference": -0.075, "mean_absolute_difference_as_percent_of_the_mean_size": 8.7, "mean_absolute_difference_in_changes_between_members_as_percent_of_their_mean_size": null}}}]}